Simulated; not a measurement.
{"formula": "RbH", "space_group": "Fm-3m", "property": "point defect", "of": {"defect": "Sr on Rb's site"}, "method": {"name": "HSE06 supercell at one k-point, with the atoms held where r²SCAN+rVV10 left them after a search in PBEsol, and corrected for its size", "program": "VASP 6.6.1, with our DFT code for the band gap and the permittivities, and pydefect 0.10.1 for the correction"}, "notes": ["Charges from +1 to −1 were calculated, in a supercell of 54 atoms whose images lie 12.6 Å apart. There, at one mean-value k-point, away from Γ, VASP relaxed nine defect structures with PBEsol, and then, with r²SCAN+rVV10, the best at each charge that the defect held. A relaxation stops, often at its first step in the second functional, once it is predicted to gain under 4 meV more in the first or 8 meV in the second, and that gain is counted. One that runs out of steps may have up to 50 meV left. The size correction (after Kumagai and Oba) uses a static permittivity of 7.2.", "Only the nearest neighbours are listed, so longer bonds may be left out.", "The remaining notes are on the crystal's structure and ground state.", "The gap in r²SCAN+rVV10 is typically 20 to 30% too narrow, by our tests."], "caution": "Some of these results are doubtful; see the notes after them.", "values": {"host_band_gap_eV": 3.9, "stable_charges": [1, 0], "transition_levels": [{"charges": "+1/0", "above_valence_band_eV": 3.77, "below_conduction_band_eV": 0.13, "kind": "shallow donor"}]}, "structure": {"cell": {"a": 5.948}, "sites": [["Rb", "4a", 0, 0, 0], ["H", "4b", 0.5, 0.5, 0.5]], "relaxed_in": "r²SCAN+rVV10", "starting_structure": "a measured one, of the deuterated compound, from the Crystallography Open Database"}, "ground_state": {"method": "r²SCAN+rVV10", "program": "our DFT code", "energy_above_hull_meV_per_atom": 0, "magnetic_order": "none"}, "notes_on_the_results": {"notes": ["VASP then ran HSE06 on two of the defect's structures and on the perfect cell, with the atoms held. Those are the states that were stable in r²SCAN or might become so, and the hybrid hasn't tested any other charge. The valence-band top is the perfect cell's highest level, moved by r²SCAN's step from its k-point to the true top, and the gap of 3.9 eV is HSE06's by our DFT code.", "As the Fermi level rises through the gap, the defect's charge goes from +1 to 0. (+1/0) is shallow: no deeper state of its electron was found, and a hydrogen-like model with a calculated band mass of 0.48 free-electron masses binds it by roughly 0.13 eV. No negative state was found to be stable in the gap.", "Counting from the valence-band top, the study from r²SCAN+rVV10's energies, in the same gap, has (+1/0) shallow, about 0.13 eV from the conduction-band bottom by a hydrogen-like model.", "At a charge of +1, it has 6 H at 2.53 to 2.56 Å, where Rb had 6 H at 2.97 Å.", "In HSE06 some of the charge is in a band at a charge of 0, so that state is left out.", "At a charge of −1 the extra electrons spread widely from each of the search's usual starting structures that settled in PBEsol, whose conduction band lies too low. So three distorted starting structures were relaxed again at a k-point where that band lies 0.61 eV higher. The lowest structure that kept those electrons localised gave no such state back at the usual k-point, with its atoms held. A DX centre isn't ruled out.", "These further numbers aren't settled. A state at a charge of 0 isn't counted, since some of the charge is in a band. If it is counted, then by HSE06's own states, at +1 and 0, (+1/0) lies 0.23 eV below the conduction-band bottom. The energy of so spread an electron depends on the cell. At its one k-point, the perfect crystal's lowest empty level lies 0.23 eV above the conduction-band bottom, and the electron gains up to 0.09 eV by exchange with itself.", "A shallow level's depth isn't the hybrid's own, since the model takes its mass and permittivity from the study in r²SCAN. HSE06 often makes so wide a gap too narrow, by a few tenths of an eV or, in the widest, by over 2 eV, so levels may lie further from one edge or both than is given, and one just inside the true gap may be missed.", "The remaining notes are on the crystal's structure and ground state.", "Learned potentials relaxed some other structures of this formula and put them higher, and DFT didn't calculate them, so one may still be lower."], "on_the_method": {"known_error": "Twenty donors' levels were 0.13 eV from measured ones on average, but the eight deeper than 0.1 eV were 0.3 off and the worst 1.2."}}, "run_times": {"this_property": ["Our DFT code, r²SCAN single point, 2 runs (2 atoms): 3 s (6×6×6 k-mesh) and 4 s (9×9×9 k-mesh) on 4 vCPUs (AMD EPYC).", "Our DFT code, r²SCAN single point with band energies, 2 runs (2 atoms, 6×6×6 k-mesh): 4 s (bands at 47 k-points) and 4 s (bands at 3 k-points) on 4 vCPUs.", "Our DFT code, HSE06 single point with band energies (2 atoms, 5×5×5 k-mesh, bands at 1 k-point): 5 s on 16 vCPUs (AMD EPYC).", "Our DFT code, r²SCAN single point with band energies (2 atoms, 7×7×7 k-mesh, bands at 4 k-points): 4 s on 4 vCPUs (AMD EPYC).", "Our DFT code, r²SCAN DFPT Γ-point phonons, permittivity and Born charges with their ground state (2 atoms, 6×6×6 k-mesh, further k-points of its own for the field's response): 8 s on 4 vCPUs (AMD EPYC).", "pydefect, finite-size charge corrections, 10 runs: 2 s each on 4 vCPUs, summing to 20 s.", "Its runs, timed or not, include those on the perfect crystal, and the semilocal search for the defect's structures."]}}